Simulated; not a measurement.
{"property": "XPS core-level shifts at a defect", "host": "wurtzite GaN", "formula": "GaN", "space_group": "P6_3mc", "defect": "Ca on a site of Ga next to an interstitial H", "symbol": "Ca_Ga–H_i(0)", "charge": 0, "series": ["Core-level shifts of Ca in wurtzite GaN", "Core-level shifts of the host's atoms around a guest on a site of Ga next to an interstitial H in wurtzite GaN"], "method": "Every value is calculated by DFT, and not measured, in the plane-wave PAW program VASP 6.6.1. The cell has 156 sites, on a lattice from r²SCAN in our DFT code, with one mean-value k-point, a cutoff of 410 eV, a finer grid for the density than usual and the PAW files Ca_sv, Ga_d_GW, H and N. The start is the lowest state of this charge in an earlier search of many sites, shapes and spins, in r²SCAN and HSE06. Its relaxation is in the meta-GGA r²SCAN, as a closed shell. That state's bonds, charges and core levels are used to choose at most three atoms, within 5.5 Å of the defect. On that structure, r²SCAN, the screened hybrid HSE06 and the GGA PBEsol give each one's binding energy as the difference of two total energies (ΔSCF), without and with a whole core hole. Its electron leaves the cell, the valence electrons relax, and the atoms and the other core electrons are held. The hole has no spin, and there is no spin–orbit coupling. Such an energy holds a constant of the PAW file, so only its shift is given, from a reference in the same supercell. Our own code aligns each cell with the perfect one by its far atoms' core levels, and takes out the potential of a charged defect's images, as Kumagai and Oba's point charges (Phys. Rev. B 89, 195205) in the crystal's calculated static permittivity. Bader charges are from critic2, with the smooth valence density summed in the whole density's basins, so they can differ from all-electron ones. The warm-ups start from neutral atoms' density, which in a charged cell draws a harmless warning from VASP's mixer (BRMIX).", "definitions": "A positive shift is to a higher binding energy. It's that between two peaks of one sample, with one Fermi level, in the limit of few defects. A defect that moves the Fermi level also moves all the peaks together, which isn't counted. A charged defect's own potential is counted, with no screening by free carriers or by a nearby defect of the other sign. The initial-state part is from the Kohn–Sham core level in the ground state, and the screening part is the rest, which is negative where the electrons screen the hole better than at the reference. The final state is the one that an SCF with a closed shell reached, and there are no satellites, widths or intensities. Few atoms lie beside a dilute defect, so a shift doesn't show that its peak could be seen. A small v is a vacancy.", "lab_check": "This method missed its lab check, whose mark was a mean miss of 25%. On 36 shifts of a host's atom with one or two known bonds changed, r²SCAN's mean miss was 0.63 eV, or 56% of the measured shifts' mean size (59% in HSE06 and 52% in PBEsol). Of the 34 that were measured at 0.3 eV or more, it gave 33 the right sign and 1 almost no shift, but it gave the smaller shift of Si–H in silicon the wrong sign. All are lines of O, C, Si, Ge or As, so no metal's line was checked, and none was measured at a lone defect in a bulk crystal. They are of the same bond at a surface, at an interface or in a film, where its strain, screening and charge differ. Our shift was too large in 13 of the 14 where our defect was charged (mostly O–H), and too small in 15 of the 22 where it was neutral. On 6 shifts between two forms of a guest, mostly in heavily doped or implanted samples, r²SCAN's mean miss was 2.55 eV (89%), with every sign right. Most of that miss is from two shifts in SiO₂ between forms of opposite charge, which it made about 2.5 times too large.", "known_error": "In our tests in r²SCAN, a cell about twice as large moved 35 shifts at 16 charged defects by a mean 0.02 eV (1.5% of their mean size) and at most 0.08, and 12 shifts at 6 neutral ones by a mean 0.04 eV (6%) and at most 0.15, at a deep defect in silicon. A cutoff of 600 eV with harder PAW files for the light elements moved 20 shifts by a mean 0.01 eV (0.7%). Like atoms' core levels in the perfect cells differ by up to 0.04 eV, and mostly by under 0.01, so a shift of under 0.1 eV means little. Searching 61 defects again, with three times the random moves, found a lower state at 7 of their 183 stable charges (4%).", "notes": ["H has no core level."], "lines": [{"line": "Ca 2p", "atom": "Ca1", "which": "the defect's own Ca", "neighbours_in_r²SCAN": "4 N at 2.22 to 2.28 Å", "Bader_charge_in_r²SCAN_e": 1.45, "against": "the line of Ca_Ga(-1) in the same crystal", "shift_eV": {"r²SCAN": 1.09, "HSE06": 1.11, "PBEsol": 1.04}, "agreement_between_methods": "The three methods agree on the sign. They span 0.07 eV, or 6% of their mean size.", "parts_in_r²SCAN_eV": {"initial_state": 1.08, "screening": 0.01}, "alignment_and_images_included_in_r²SCAN_eV": 0.35, "reference_sites_in_r²SCAN": [{"neighbours": "4 N at 2.22 to 2.24 Å", "Bader_charge_e": 1.43}]}, {"line": "N 1s", "atom": "N3", "which": "an N that is bonded to H, and is on or near a site of its own, 1.0 Å from the nearest part of the defect", "neighbours_in_r²SCAN": "1 H at 1.02 Å, 3 Ga at 2.00 to 2.01 Å and 1 Ca at 2.28 Å", "Bader_charge_in_r²SCAN_e": -1.57, "against": "the line of N in the perfect crystal", "shift_eV": {"r²SCAN": 0.94, "HSE06": 0.94, "PBEsol": 0.81}, "agreement_between_methods": "The three methods agree on the sign. They span 0.13 eV, or 14% of their mean size.", "parts_in_r²SCAN_eV": {"initial_state": 0.55, "screening": 0.39}, "alignment_and_images_included_in_r²SCAN_eV": 0.04, "reference_sites_in_r²SCAN": [{"neighbours": "4 Ga at 1.95 Å", "Bader_charge_e": -1.61}]}, {"line": "N 1s", "atom": "N9", "which": "of the N at and around the defect, the one with the largest initial-state shift, which is on or near a site of its own, 2.2 Å from the nearest part of the defect", "neighbours_in_r²SCAN": "3 Ga at 1.89 to 1.90 Å and 1 Ca at 2.22 Å", "Bader_charge_in_r²SCAN_e": -1.67, "against": "the line of N in the perfect crystal", "shift_eV": {"r²SCAN": -0.88, "HSE06": -0.9, "PBEsol": -0.85}, "agreement_between_methods": "The three methods agree on the sign. They span 0.05 eV, or 6% of their mean size.", "parts_in_r²SCAN_eV": {"initial_state": -0.99, "screening": 0.11}, "alignment_and_images_included_in_r²SCAN_eV": 0.04, "reference_sites_in_r²SCAN": [{"neighbours": "4 Ga at 1.95 Å", "Bader_charge_e": -1.61}]}], "structure_in_r²SCAN": {"shape": "One Ca lies on a 4-fold site of Ga, with 4 N at 2.22 to 2.28 Å. One H lies between the sites, with 1 N at 1.02 Å. Those two atoms are 3.30 Å apart.", "largest_force_eV_per_Å": 0.02, "triplet_above_the_closed_shell_at_this_structure_and_k_point_eV": 3.13, "nearest_and_most_shifted_atoms": {"columns": "atom, x, y and z (Å from the defect's middle), Bader charge (e), and initial-state shift (eV; Ca 2p, Ga 2p and N 1s) from its own site in the perfect crystal, or for one of the defect's own atoms from its reference", "rows": ["Ca1 -1.359 0.783 0.509 +1.45 +1.08", "H2 1.359 -0.783 -0.509 +0.40 –", "N3 0.521 -0.298 -0.187 -1.57 +0.55", "Ga4 0.112 -2.053 0.680 +1.59 +0.42", "Ga5 1.837 0.931 0.683 +1.59 +0.42", "Ga6 0.120 -0.067 -2.140 +1.60 +0.39", "N7 1.730 -2.864 -0.013 -1.62 +0.10", "N8 3.351 -0.061 -0.013 -1.62 +0.11", "N9 -3.270 -0.175 -0.087 -1.67 -0.99", "N10 -1.476 2.919 -0.085 -1.67 -0.99", "N11 -1.476 0.850 2.752 -1.67 -0.89", "Ga12 3.321 -1.914 0.637 +1.61 +0.16", "Ga13 1.704 -2.847 -1.981 +1.61 +0.15", "Ga14 3.322 -0.050 -1.981 +1.61 +0.16", "N15 0.111 -1.928 -2.639 -1.61 +0.11", "N16 1.728 0.870 -2.639 -1.61 +0.11", "N17 -1.501 0.870 -2.558 -1.62 +0.31"]}, "references": {"Ca_Ga(-1)": "One Ca lies on a 4-fold site of Ga, with 4 N at 2.22 to 2.24 Å."}, "primitive_cell_Å": ["3.1839 0.0000 0.0000", "-1.5920 2.7574 0.0000", "0.0000 0.0000 5.1846"], "supercell_matrix": [[3, -1, 1], [-2, -3, 2], [1, -2, -2]], "nearest_image_Å": 12.6}, "run_times": ["r²SCAN relaxation in VASP, with core levels and a triplet's single point, 2 runs (156 to 157 atoms): 1,122 to 1,364 s each on 16 vCPUs (AMD EPYC).", "r²SCAN relaxation of the perfect cell in VASP, with core levels (156 atoms): 701 s on 16 vCPUs (AMD EPYC).", "r²SCAN single point in VASP, and its Bader charges in critic2, 3 runs (156 to 157 atoms): 464 to 786 s each on 16 vCPUs (AMD EPYC).", "r²SCAN single points without a core hole and with each, in VASP, from a semilocal warm-up, 3 runs (156 to 157 atoms): 970 to 2,021 s each on 16 vCPUs (AMD EPYC).", "HSE06 single point without a core hole, in VASP, from a semilocal warm-up, 3 runs (156 to 157 atoms): 2,267 to 3,015 s each on 16 vCPUs (AMD EPYC).", "HSE06 single point with a core hole, in VASP, from a semilocal warm-up, 5 runs (156 to 157 atoms): 1,786 to 3,236 s each on 16 vCPUs (AMD EPYC, Intel Xeon).", "PBEsol single points without a core hole and with each, in VASP, from a semilocal warm-up, 3 runs (156 to 157 atoms): 424 to 1,361 s each on 16 vCPUs (AMD EPYC).", "PBEsol single point without a core hole, in VASP, from a semilocal warm-up (156 atoms): 181 s on 16 vCPUs (Intel Xeon)."]}